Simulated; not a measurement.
{"formula": "CrMnIr6", "space_group": "P-6m2", "property": "relaxed structure and formation energy", "method": {"name": "r²SCAN", "program": "dft", "known_error": "On magnetic metals in our tests, it missed measured formation enthalpies by 0.08 eV per atom and volumes by 2% on average. Its competing phases and elements may have used any of our builds. Put on one zero, their energies agreed within 0.13 meV per atom in nine of ten, but about one magnetic run in fifty ended in another state."}, "notes": ["A learned potential took the relaxation's first steps, and DFT finished it. No distortion of lower symmetry was looked for, except any that an order of spins or orbitals brings, so the crystal may be unstable against one.", "The values with spin–orbit coupling rest on a further run, with no atom moved and the spins started along c. All the others leave it out.", "The hull is built from a list of measured and predicted phases of these elements, in the same method. Most of those were relaxed by a learned potential and then loosely by DFT, which in a few left the potential's cell as it was.", "In our tests the cohesive energies of 22 transition metals missed by 0.4 eV per atom on average, and a compound carries its elements' errors in proportion.", "The states at the Fermi level are averaged over about 0.1 eV.", "A label such as Ir1 counts that element's sites, in the structure's order.", "The formation energy is relative to antiferromagnetic bcc Cr, antiferromagnetic δ-Mn (lower in r²SCAN than its usual form) and fcc Ir.", "Our list of phases has no other structure of this formula, so none was compared.", "r²SCAN puts the magnetic metals Cr, Fe and Co too low in energy beside many of their compounds, so one that has been made can seem unstable, most of all where that element is among its competing phases. In our tests, the formation energies of CoSb, Co₂P, Zr₂Co, HfCo₂, FeGe, FeSi and Cr₃Si lay about 0.1 to 0.2 eV per atom above measured ones, but those of Pt's alloys with Cr or Fe (CrPt₃, FePt, FePt₃ and Fe₃Pt) lay about as far below.", "r²SCAN can give a metal moments that are too large, or that the real one lacks, and can choose the wrong order."], "structure": {"cell": {"a": 5.429, "c": 4.32}, "sites": [["Cr", "1a", 0, 0, 0], ["Mn", "1d", "1/3", "2/3", 0.5], ["Ir", "3j", 0.4987, 0.5013, 0], ["Ir", "3k", 0.8352, 0.1648, 0.5]], "relaxed_in": "r²SCAN", "before_relaxation": {"source": "a calculated one from the Open Quantum Materials Database", "space_group": "P-6m2", "cell": {"a": 5.44, "c": 4.32}, "sites": [["Cr", "1a", 0, 0, 0], ["Mn", "1d", "1/3", "2/3", 0.5], ["Ir", "3j", 0.498, 0.502, 0], ["Ir", "3k", 0.8359, 0.1641, 0.5]]}}, "values": {"formation_energy_eV_per_atom": -0.205, "energy_above_hull_meV_per_atom": 46, "cohesive_energy_eV_per_atom": 6.39, "band_gap_eV": 0.0, "states_at_fermi_level_per_eV_per_atom": 0.73, "unenhanced_sommerfeld_coefficient_mJ_per_K2_per_mol_of_atoms": 1.72, "density_g_per_cm3": 18.98, "volume_Å3_per_atom": 13.79, "magnetic_order": "ferrimagnetic", "kind_of_order_is_decided_in_this_method": true, "net_moment_μB_per_formula_unit": 0.71, "formation_energy_with_spin_orbit_eV_per_atom": -0.208, "band_gap_with_spin_orbit_eV": 0.0, "states_at_fermi_level_with_spin_orbit_per_eV_per_atom": 0.74, "dimensions_of_bonding": 3, "is_polar": false, "nearest_neighbours_Å": {"Cr–Ir": 2.66, "Mn–Ir": 2.66}, "neighbours": {"Cr": "12 Ir (6 at 2.66 and 6 at 2.71 Å) [anticuboctahedron]", "Mn": "12 Ir (6 at 2.66 and 6 at 2.71 Å) [anticuboctahedron]", "Ir1": "2 Mn at 2.66 Å, 8 Ir (4 at 2.68, 2 at 2.69 and 2 at 2.74 Å) and 2 Cr at 2.71 Å [anticuboctahedron]", "Ir2": "2 Cr at 2.66 Å, 8 Ir (6 at 2.68 and 2 at 2.75 Å) and 2 Mn at 2.71 Å [anticuboctahedron]"}, "shortest_distances_of_other_pairs_Å": {"Cr–Mn": 3.81}, "lowest_mixture_of_other_formulas": [{"formula": "CrIr3", "space_group": "Pm-3m", "share_of_atoms": 0.5, "formation_energy_eV_per_atom": -0.249, "structure_is_from": "the Materials Project"}, {"formula": "MnIr7", "space_group": "Fm-3m", "share_of_atoms": 0.333, "formation_energy_eV_per_atom": -0.144, "structure_is_from": "Alexandria"}, {"formula": "MnIr", "space_group": "P4/mmm", "share_of_atoms": 0.167, "formation_energy_eV_per_atom": -0.471, "structure_is_by_analogy": true}], "energy_above_that_mixture_meV_per_atom": 46}, "run_times": {"relaxation_and_ground_state": ["The learned potential PET-OMat, first guess at the structure, which DFT may not use (8 atoms): 11 s on 4 vCPUs (Intel Xeon).", "r²SCAN single point, 7 runs (8 atoms, spin-polarised): from 7 s (150 k-points) to 26 s (972 k-points) on 4 vCPUs (AMD EPYC), summing to 2.0 min.", "r²SCAN single point, 14 runs (spin-polarised): from 9 s (16 atoms, 196 k-points, light settings) to 2.6 min (32 atoms, 432 k-points) on 16 vCPUs (AMD EPYC), summing to 10 min.", "r²SCAN relaxation, 6 runs (spin-polarised): from 15 s (8 atoms, 392 k-points, 5 steps) to 99 s (32 atoms, 108 k-points, 4 steps) on 16 vCPUs, summing to 3.6 min.", "r²SCAN single point, 3 runs (8 atoms, spin-polarised, light settings): from 35 s (384 k-points) to 62 s (392 k-points) on 4 vCPUs (AMD EPYC), summing to 2.6 min.", "r²SCAN single point with band energies (16 atoms, 392 k-points, bands at 192 k-points, spin-polarised): 76 s on 16 vCPUs (AMD EPYC).", "r²SCAN single point with density of states (16 atoms, 108 k-points, 864-point k-mesh for the density of states, spin-polarised): 49 s on 16 vCPUs (AMD EPYC).", "r²SCAN+SOC single point with density of states (16 atoms, 108 k-points, 864-point k-mesh for the density of states): 2.5 min on 16 vCPUs (AMD EPYC).", "Together these used 5.1 vCPU-hours."]}}